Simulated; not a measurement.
{"material": "amorphous As₂₃Ge₂₁Te₅₆", "family": "selector and phase-change alloys", "design": {"base": "Te", "second": "As", "second_percent": 23, "third": "Ge", "third_percent": 21, "fourth": null, "fourth_percent": 0}, "nominal_atomic_percent": {"As": 23.0, "Ge": 21.0, "Te": 56.0}, "method": "One cell of this glass, which learned potentials quenched from the melt and DFT then relaxed. One cell's values scatter about the glass's. The melts were cooled under a load, which was chosen to bring six trial glasses near their measured densities. So fast a quench leaves more disorder than a real glass has, and the composition may really crystallise or unmix. VASP then calculated the cells in r²SCAN+rVV10 at one k-point, without spin. A cell counts as relaxed if no force is over 0.15 eV/Å. A learned potential proposes how the ions follow a strain or a field, and directions in which it slides are pinned. That can leave one cell's modulus a fifth too high. The moduli are Voigt's averages, an upper bound. Neighbours are counted within 0.4 Å of the sum of their covalent radii but not across four-membered rings, and their means are over the atoms. The mean bond length averages each kind of bond's median. The formation energy is from the elements' crystals and molecules, whose runs had their own cutoff and k-meshes, with no correction. The electrons' responses are plain r²SCAN's. The spectrum is of independent electrons on a finer mesh, with the empty bands raised by HSE06's shift. Tauc's line is fitted where α is 100,000 to 400,000 per cm. The index is at 1550 nm, from that spectrum alone. The index leaves out the defects' absorption, below the Tauc gap or under 0.25 eV in r²SCAN. A nearly gapless cell's index can be a fifth from the others'.", "check_against_measurements": {"summary": "Against measurements on chalcogenide films and glasses, this method's mean error, and its root-mean-square error in a change, were: density 3% low and 4% (32 cases, and 1 with no value); Young's modulus 14% low and 20% (32 cases); index 7% high and 11% (18 cases); dielectric constant κ 4% high and 24% (8 cases, and 2 with no value); Tauc gap 22% low and 29% (27 cases). Over amorphous materials of all sorts, they were 1% high and 2% for 50 bond lengths, and 1% high and 13% for 53 coordination numbers. Between like materials the Tauc gap did no better than predicting no change. There were too few cases to judge dielectric constant κ. No formation energy or thermal conductivity was compared.", "properties": {"density": {"bar": "met", "least_change_taken_as_resolved": "10%"}, "Young's modulus": {"bar": "missed, with an error in a change of 20%, against a bar of 13% and 44% for predicting no change", "least_change_taken_as_resolved": "22%"}, "refractive index": {"bar": "missed, with an error in a change of 11%, against a bar of 3.5% and 22% for predicting no change", "least_change_taken_as_resolved": "13%"}, "mean bond length": {"bar": "missed, with an error in a change of 2.7% among films, against a bar of 2% and 22% for predicting no change", "least_change_taken_as_resolved": "4%"}, "mean coordination number": {"bar": "missed, with an error in a change of 13% (15% among films), against a bar of 10% and 69% for predicting no change", "least_change_taken_as_resolved": "17%"}}, "failed": {"Tauc gap, between like materials": "an error in a change of 29%, against a bar of 9% and 24% for predicting no change"}}, "atoms_in_the_cell": {"As": 24, "Ge": 22, "Te": 58}, "density_g_per_cm3": 5.2, "youngs_modulus_gpa": 20.258, "mean_coordination": 2.692, "mean_bond_length_angstrom": 2.615, "formation_energy_ev_per_atom": 0.07, "bulk_modulus_gpa": 15.828, "shear_modulus_gpa": 7.872, "failures": [], "structure_from_the_learned_potential": {"cubic_cell_side_angstrom": 15.065, "positions_angstrom": {"As": [[13.667, 2.65, 1.161], [6.177, 6.379, 14.856], [13.395, 7.904, 7.219], [12.452, 0.49, 9.402], [3.633, 12.039, 9.613], [0.203, 4.136, 0.021], [2.793, 9.079, 12.905], [7.986, 10.467, 3.732], [7.544, 4.22, 12.157], [13.259, 14.799, 5.858], [13.194, 1.663, 7.368], [13.767, 14.997, 13.677], [7.793, 0.296, 11.011], [9.779, 0.936, 12.256], [13.381, 9.896, 11.061], [12.698, 11.835, 8.308], [13.739, 10.801, 13.38], [11.444, 2.553, 5.795], [12.254, 1.814, 14.346], [4.723, 7.977, 4.93], [13.093, 11.634, 1.124], [9.031, 2.835, 13.6], [5.703, 4.181, 13.756], [11.481, 13.215, 6.636]], "Ge": [[2.83, 0.378, 7.938], [13.706, 7.646, 12.067], [3.538, 11.415, 7.075], [1.943, 11.901, 0.035], [11.236, 2.164, 10.712], [0.251, 7.909, 8.742], [5.813, 11.587, 3.916], [4.913, 8.665, 11.658], [13.519, 5.222, 3.904], [7.185, 8.495, 4.934], [9.359, 2.859, 7.166], [9.109, 7.736, 1.759], [13.368, 10.261, 6.574], [13.68, 14.046, 0.891], [10.763, 10.442, 8.886], [0.243, 13.691, 6.657], [6.865, 3.373, 4.474], [9.684, 0.445, 4.359], [3.983, 1.384, 10.837], [6.763, 14.787, 13.195], [3.995, 5.231, 12.362], [1.47, 4.44, 2.148]], "Te": [[7.736, 12.407, 13.674], [7.481, 1.381, 0.039], [5.874, 13.496, 2.15], [2.685, 14.252, 0.941], [8.815, 11.214, 7.267], [11.357, 6.676, 12.697], [8.727, 5.728, 0.165], [0.483, 14.773, 2.542], [0.829, 12.334, 12.812], [5.818, 12.605, 6.28], [2.197, 3.34, 11.788], [10.001, 13.289, 15.007], [11.705, 0.212, 2.02], [4.454, 6.512, 10.168], [11.552, 8.456, 1.343], [8.767, 6.634, 4.1], [3.218, 2.84, 8.411], [11.329, 7.886, 8.771], [7.605, 8.773, 7.519], [5.512, 5.103, 3.072], [8.601, 13.506, 2.708], [6.49, 2.531, 10.398], [1.783, 2.167, 14.29], [1.933, 7.414, 6.845], [7.544, 4.653, 6.674], [0.41, 10.752, 1.808], [7.045, 8.108, 13.041], [2.854, 6.739, 14.135], [2.28, 14.84, 5.475], [11.979, 12.297, 3.494], [0.33, 3.49, 4.279], [3.813, 9.967, 3.56], [4.95, 14.241, 9.037], [11.986, 13.262, 12.65], [11.719, 9.758, 4.606], [12.304, 4.852, 1.593], [14.501, 7.662, 3.716], [4.078, 10.488, 14.699], [1.898, 6.954, 2.638], [9.012, 2.756, 3.141], [7.385, 9.611, 1.322], [10.809, 9.212, 13.702], [9.791, 10.85, 11.207], [14.788, 8.415, 14.324], [4.35, 8.79, 7.501], [10.228, 14.435, 8.607], [10.027, 4.037, 9.412], [0.585, 11.218, 5.835], [7.907, 0.6, 6.693], [5.845, 10.785, 10.424], [12.936, 3.397, 12.243], [14.988, 6.014, 10.478], [5.599, 1.226, 5.147], [0.728, 10.095, 10.036], [3.797, 3.375, 1.659], [12.07, 5.105, 6.057], [4.241, 14.516, 13.051], [0.83, 14.247, 9.155]]}}, "structure_relaxed_by_dft": {"cubic_cell_side_angstrom": 15.107, "positions_angstrom": {"As": [[13.751, 2.722, 1.073], [5.976, 6.283, 14.817], [13.49, 7.947, 7.187], [12.362, 0.554, 9.373], [3.478, 12.166, 9.675], [0.321, 4.09, 14.946], [2.619, 8.864, 12.806], [7.982, 10.467, 3.731], [7.601, 4.224, 12.229], [13.183, 14.942, 5.912], [13.138, 1.79, 7.39], [13.801, 15.089, 13.59], [7.905, 0.226, 11.131], [9.875, 0.977, 12.336], [13.39, 9.923, 11.174], [12.764, 11.9, 8.337], [13.875, 10.815, 13.52], [11.41, 2.654, 5.777], [12.285, 1.838, 14.362], [4.722, 8.024, 4.842], [13.056, 11.705, 1.071], [9.155, 2.9, 13.683], [5.669, 4.027, 13.73], [11.486, 13.257, 6.676]], "Ge": [[2.664, 0.675, 8.032], [13.75, 7.663, 12.17], [3.554, 11.388, 7.133], [1.988, 11.645, 0.205], [11.229, 2.248, 10.735], [0.283, 7.893, 8.731], [5.87, 11.737, 3.997], [4.763, 8.548, 11.575], [13.5, 5.211, 3.848], [7.189, 8.528, 4.968], [9.325, 2.932, 7.192], [9.054, 7.76, 1.722], [13.474, 10.337, 6.588], [13.853, 14.049, 0.726], [10.809, 10.503, 8.889], [0.132, 13.911, 6.775], [6.846, 3.556, 4.468], [9.728, 0.536, 4.486], [4.312, 1.081, 11.143], [6.969, 14.842, 13.382], [3.984, 4.984, 12.194], [1.511, 4.423, 2.013]], "Te": [[7.877, 12.432, 13.904], [7.741, 1.39, 0.161], [6.162, 13.716, 2.333], [3.072, 13.659, 1.443], [8.994, 11.165, 7.093], [11.316, 6.753, 12.688], [8.563, 5.76, 0.116], [0.645, 14.852, 2.305], [0.941, 12.32, 13.042], [5.793, 12.689, 6.43], [2.29, 2.922, 11.503], [10.264, 13.284, 14.924], [12.348, 0.269, 2.399], [4.56, 6.339, 10.052], [11.462, 8.528, 1.268], [8.847, 6.715, 4.107], [3.05, 3.148, 8.468], [11.572, 8.005, 8.941], [7.641, 8.802, 7.544], [5.429, 5.157, 2.998], [8.865, 13.517, 3.024], [6.621, 2.469, 10.469], [1.823, 2.027, 14.332], [1.866, 7.509, 6.722], [7.534, 4.755, 6.708], [0.243, 10.673, 1.909], [6.887, 8.007, 12.996], [2.697, 6.45, 13.913], [2.126, 0.011, 5.574], [12.144, 12.505, 3.52], [0.248, 3.42, 4.094], [3.786, 10.203, 3.659], [4.788, 14.359, 9.021], [12.037, 13.32, 12.615], [11.938, 9.805, 4.549], [12.301, 4.871, 1.521], [14.506, 7.651, 3.636], [3.948, 10.03, 14.748], [1.917, 6.926, 2.567], [9.004, 2.796, 3.217], [7.143, 9.482, 1.43], [10.741, 9.313, 13.638], [9.604, 10.859, 11.109], [14.753, 8.442, 14.476], [4.397, 8.653, 7.414], [10.159, 14.516, 8.577], [9.998, 4.125, 9.453], [0.59, 11.526, 5.828], [7.819, 0.642, 6.548], [5.647, 10.747, 10.375], [12.954, 3.417, 12.315], [0.06, 6.084, 10.616], [5.497, 1.487, 5.213], [0.608, 10.174, 9.937], [3.841, 3.262, 1.623], [12.103, 5.189, 6.074], [4.367, 14.747, 13.333], [0.737, 14.519, 9.272]]}}, "run_times": ["melt and quench on a learned NEP in LAMMPS, and an anneal on PET-MAD-S 1.6, 6 runs (96 to 104 atoms): 1,003 to 1,110 s each on 4 vCPUs (AMD EPYC).", "r²SCAN+rVV10 relaxation in VASP, 6 runs (96 to 104 atoms): 494 to 2,407 s each on 16 vCPUs (AMD EPYC, Intel Xeon).", "r²SCAN response to a field in VASP, 3 runs (96 to 104 atoms): 2,571 to 6,549 s each on 16 vCPUs (AMD EPYC).", "r²SCAN+rVV10 force constants in VASP, 3 runs (96 to 104 atoms): 542 to 921 s each on 16 vCPUs (AMD EPYC).", "r²SCAN+rVV10 elastic constants in VASP, 6 runs (96 to 104 atoms): 681 to 1,745 s each on 16 vCPUs (AMD EPYC).", "HSE06 levels in VASP, 4 runs (96 to 104 atoms): 164 to 251 s each on 16 vCPUs (AMD EPYC, Intel Xeon).", "r²SCAN optical spectrum in VASP, 4 runs (96 to 104 atoms): 372 to 915 s each on 16 vCPUs (AMD EPYC, Intel Xeon).", "r²SCAN response to a field in VASP, with no result: 77 s on 16 vCPUs (Intel Xeon)."]}